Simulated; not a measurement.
{"property": "energy of a planar fault", "host": "BeO", "host_structure": "wurtzite", "fault": "I2 stacking fault on (0 0 0 1)", "condition": "+3% of normal strain", "series": ["The I2 stacking fault on (0 0 0 1) in wurtzite BeO, by normal strain"], "definition": "The energy is the excess over the perfect crystal, for each unit of the fault's area. The strain lies along the normal, with the plane's lattice held. Every functional's energy is at r²SCAN's constant normal stress, and counts the work done against that, which is most of the strain's effect, so their agreement on it says little.", "method": "r²SCAN, with plane waves and PAW, in a periodic cell of 44 atoms with no vacuum, and one fault in its 50 Å. The stacking defines the structure, so none was searched for. The atoms and the cell relaxed along the normal, keeping the threefold symmetry. The plane waves faded out smoothly about a cutoff of 540 eV, with Gaussian smearing of 0.01 eV, and energies are taken to zero width. It was relaxed on 10×10×1 (generalised) k-points, and its energy is on 17×17×1 (generalised). The DFT code's search for lower electronic states ran on each final structure, and included magnetic ones. HSE06, PBEsol and LDA repeated it as single points on r²SCAN's structures, at 510, 510 and 510 eV. The structures were scaled by 1.000 for PBEsol and 0.990 for LDA, which brings the pure host to that functional's own volume. HSE06 took the coarser mesh, and its energies add r²SCAN's change from that to the finer one. TASK gave band edges alone. There is no spin–orbit coupling, and no vibration or temperature. Neighbours are listed out to 2.00 Å, or to 1.22 times the nearest one's distance if that is more.", "known_errors": "Against measured intrinsic, I2 and single Shockley faults in 20 semiconductors, the median error was 10% (6 mJ/m²) in r²SCAN, 11% in HSE06, 18% in PBEsol and 29% in LDA. r²SCAN missed by a factor of 1.7 to 4.6 in ZnO, where it was low, and in GaN, InN, BeO, ZnS and ZnSe, where it was high. Other stackings' energies weren't checked. Cells half as long again moved 14 faults' energies by 1.2 mJ/m² (0.5%) on average, and at most by 9 (2.5%). The effect of strain or of carriers hasn't been checked against measurements.", "fault_energy_mJ_per_m2": {"r2SCAN": 63.3, "HSE06": 72.6, "PBEsol": 58.5, "LDA": 55.6}, "agreement": "The methods agree on the sign. They span 17, or 27% of their mean size.", "band_edges": {"about": "These are one-electron levels of the repeated cell, with no exciton. Each shift is from the perfect crystal's edge, aligned by the atoms' potentials midway between faults, and a narrowing over the gap means that the bands overlap. r²SCAN looked for the edges at the crystal's valleys and along lines of the plane's zone, and the other functionals took its best k-points, which are in the cell's first two reciprocal vectors. A share is a level's within 6 Å of a fault's middle, where 23% of the atoms lie. A level that the fault binds weakly or repels depends on the faults' spacing, and on the field that their steps of potential leave between them. A shift away from the gap comes from the repetition, and a lone fault has none. Against 12 measured falls of an exciton's energy at stacking faults, HSE06's narrowing had a median error of 23% (0.03 eV). It was within 15% for six of seven faults in 4H-SiC and 78% too large for the (4,1) fault, and 31 to 52% too small in GaN, ZnO and GaAs. Other boundaries' levels weren't checked. Cells half as long again moved five narrowings by 0.02 eV (14%) on average, and more than doubled 3C-SiC's, which is polar.", "HSE06": {"perfect_gap_eV": 9.169, "narrowing_eV": 0.066, "last_filled_level": {"shift_eV": 0.044, "share_near_a_fault": 0.31, "k_in_the_plane": [0.0, 0.0]}, "first_empty_level": {"shift_eV": -0.022, "share_near_a_fault": 0.31, "k_in_the_plane": [0.0, 0.0]}}, "r2SCAN": {"perfect_gap_eV": 8.162, "narrowing_eV": 0.066, "last_filled_level": {"shift_eV": 0.045, "share_near_a_fault": 0.32, "k_in_the_plane": [0.0, 0.0]}, "first_empty_level": {"shift_eV": -0.021, "share_near_a_fault": 0.29, "k_in_the_plane": [0.0, 0.0]}}, "TASK": {"perfect_gap_eV": 9.532, "narrowing_eV": 0.084, "last_filled_level": {"shift_eV": 0.055, "share_near_a_fault": 0.34, "k_in_the_plane": [0.0, 0.0]}, "first_empty_level": {"shift_eV": -0.03, "share_near_a_fault": 0.33, "k_in_the_plane": [0.0, 0.0]}}, "agreement_on_the_narrowing": "The methods agree on the sign. They span 0.018, or 25% of their mean size."}, "rise_in_an_electron's_potential_energy_across_the_fault_towards_the_cation_face_eV": {"r2SCAN": -0.196, "HSE06": -0.196, "PBEsol": -0.201, "LDA": -0.2}, "at_the_fault_r2SCAN": {"energy_for_each_cell_of_the_plane_meV": 24.8, "area_of_that_cell_ang2": 6.27, "on_the_coarser_mesh_mJ_per_m2": 63.3, "expansion_along_the_normal_ang": 0.006, "layers_by_cubic_or_hexagonal_stacking": "hhhhhhhhhhcchhhhhhhhhh", "nearest_inequivalent_atoms": [{"element": "O", "height_ang": -4.79, "stacking": "hexagonal", "neighbours_ang": "3 Be at 1.651, 1 Be at 1.693", "bader_charge_e": -1.76}, {"element": "Be", "height_ang": -4.23, "stacking": "hexagonal", "neighbours_ang": "3 O at 1.651, 1 O at 1.693", "bader_charge_e": 1.76}, {"element": "O", "height_ang": -2.53, "stacking": "hexagonal", "neighbours_ang": "3 Be at 1.650, 1 Be at 1.693", "bader_charge_e": -1.76}, {"element": "Be", "height_ang": -1.98, "stacking": "cubic", "neighbours_ang": "3 O at 1.650, 1 O at 1.697", "bader_charge_e": 1.76}, {"element": "O", "height_ang": -0.28, "stacking": "cubic", "neighbours_ang": "3 Be at 1.651, 1 Be at 1.697", "bader_charge_e": -1.76}, {"element": "Be", "height_ang": 0.28, "stacking": "cubic", "neighbours_ang": "3 O at 1.651, 1 O at 1.696", "bader_charge_e": 1.76}, {"element": "O", "height_ang": 1.97, "stacking": "cubic", "neighbours_ang": "3 Be at 1.652, 1 Be at 1.696", "bader_charge_e": -1.76}, {"element": "Be", "height_ang": 2.53, "stacking": "hexagonal", "neighbours_ang": "3 O at 1.652, 1 O at 1.692", "bader_charge_e": 1.76}, {"element": "O", "height_ang": 4.23, "stacking": "hexagonal", "neighbours_ang": "3 Be at 1.651, 1 Be at 1.692", "bader_charge_e": -1.76}, {"element": "Be", "height_ang": 4.78, "stacking": "hexagonal", "neighbours_ang": "3 O at 1.651, 1 O at 1.693", "bader_charge_e": 1.76}]}, "perfect_crystal_r2SCAN": {"space_group": "P6_3mc (186)", "unstrained_cell_to_which_the_indices_refer": {"a_ang": 2.691, "b_ang": 2.691, "c_ang": 4.371, "alpha": 90.0, "beta": 90.0, "gamma": 120.0}, "bulk_modulus_at_fixed_shape_and_sites_GPa": 225, "unstrained_gap_eV": 8.56, "stress_xx_yy_zz_GPa_tension_positive": [2.2, 2.2, 14.0], "atoms": [{"element": "O", "neighbours_ang": "3 Be at 1.650, 1 Be at 1.694", "bader_charge_e": -1.76}, {"element": "Be", "neighbours_ang": "3 O at 1.650, 1 O at 1.694", "bader_charge_e": 1.76}]}, "structure_r2SCAN": {"space_group": "R3m (160)", "cell_ang": [[2.691, 0.0, 0.0], [1.345, 2.33, 0.0], [-1.345, -0.777, 49.526]], "atoms_ang": ["Be 0.000 0.000 -0.003", "O 0.000 0.000 1.690", "Be 2.691 1.554 2.248", "O 2.691 1.554 3.941", "Be 0.000 0.000 4.499", "O 0.000 0.000 6.192", "Be 2.691 1.554 6.750", "O 2.691 1.554 8.443", "Be 0.000 0.000 9.001", "O 0.000 0.000 10.693", "Be 2.691 1.554 11.251", "O 2.691 1.554 12.944", "Be 0.000 0.000 13.502", "O 0.000 0.000 15.195", "Be 2.691 1.554 15.753", "O 2.691 1.554 17.446", "Be 0.000 0.000 18.004", "O 0.000 0.000 19.697", "Be 2.691 1.554 20.254", "O 2.691 1.554 21.947", "Be 0.000 0.000 22.503", "O 0.000 0.000 24.200", "Be 1.345 0.777 24.759", "O 1.345 0.777 26.455", "Be 2.691 1.554 27.016", "O 2.691 1.554 28.709", "Be 1.345 0.777 29.266", "O 1.345 0.777 30.959", "Be 2.691 1.554 31.517", "O 2.691 1.554 33.210", "Be 1.345 0.777 33.768", "O 1.345 0.777 35.461", "Be 2.691 1.554 36.019", "O 2.691 1.554 37.712", "Be 1.345 0.777 38.270", "O 1.345 0.777 39.963", "Be 2.691 1.554 40.520", "O 2.691 1.554 42.213", "Be 1.345 0.777 42.771", "O 1.345 0.777 44.464", "Be 2.691 1.554 45.022", "O 2.691 1.554 46.715", "Be 1.345 0.777 47.273", "O 1.345 0.777 48.966"]}, "run_times": ["r²SCAN relaxation of the perfect crystal, in the DFT code (4 atoms): 10 s on 8 vCPUs (AMD EPYC).", "r²SCAN relaxation of a fault, with single points of it and of the perfect crystal, in the DFT code (44 atoms): 382 s on 16 vCPUs (Intel Xeon).", "HSE06 single points on r²SCAN's structures, in the DFT code (44 atoms): 326 s on 16 vCPUs (AMD EPYC).", "PBEsol search for the perfect crystal's volume, in the DFT code (4 atoms): 4 s on 8 vCPUs (AMD EPYC).", "PBEsol single points on r²SCAN's structures, in the DFT code (44 atoms): 42 s on 16 vCPUs (AMD EPYC).", "LDA search for the perfect crystal's volume, in the DFT code (4 atoms): 4 s on 8 vCPUs (AMD EPYC).", "LDA single points on r²SCAN's structures, in the DFT code (44 atoms): 61 s on 16 vCPUs (Intel Xeon).", "TASK single points on r²SCAN's structures, in the DFT code (44 atoms): 124 s on 16 vCPUs (Intel Xeon 6975P-C)."]}